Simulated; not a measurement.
{"material": "amorphous B₀.₇Hf₀.₃O₁N₀.₄₃ on monolayer MoS₂", "family": "amorphous insulators on monolayer channels", "design": {"channel": "MoS2", "host": "B", "guest": "Hf", "share": 0.3, "nitrogen": 0.3}, "what": "one periodic stack of amorphous B₀.₇Hf₀.₃O₁N₀.₄₃ and monolayer MoS₂, with two interfaces", "formula": "Hf17Mo12B39H8N25O59S24", "method": "A stack is periodic, with one perfect trigonal prismatic sheet of 12 formula units between the two faces of a film of the insulator. The film was melted and quenched alone by the learned potential PET-MAD, with every mass set to 25 u, and four hydrogens on each face, which extra anions balance (two H₂O in an oxide). Restraints kept it within 21 Å, the anions apart, and each hydrogen on an anion near its face. That potential, with D3's dispersion, laid the sheet on the film and set the stack's height. Then r²SCAN+rVV10 relaxed its atoms for up to about eight steps at Γ, and r²SCAN at one other k-point lined up the sheet and the film's middle by the potentials at their atoms. The insulator's edges are medians over 6 cells of the glass alone, which PET-MAD quenched and r²SCAN relaxed. They are from PBE0 with 1/ε∞ of exact exchange, in one snapshot of PET-MAD's zero-point and 300 K vibrations. The sheet is cut from the 2H crystal, as r²SCAN+rVV10 relaxes that. Its edges are the free sheet's in HSE06, each moved as spin–orbit coupling moves r²SCAN's. The code is our DFT code, but for the crystal, the spin–orbit shifts and the glass's ε∞, which are VASP's.", "check_against_measurements": {"summary": "This method failed its check, against 20 barriers for holes by photoemission on MoS₂ and WS₂ of one or more layers. A change of insulator was 1.31 eV off (root mean square), where 0.5 was allowed and predicting no change gives 1.28. The values were 1.0 eV off, and the worst, one each of TiO₂ and ZnO, 2.5 eV. Three changes of channel on silica were 0.95 eV off, against 0.57. Six conduction edges by internal photoemission were from 0.4 eV too low to 1.4 eV too high. These figures are from before hydrogen was tethered to the anions in the melt. The channel's gap, which the barrier for electrons subtracts, is unchecked, as are the density, the permittivity and the bonds.", "properties": {}}, "caveats": ["The barriers rest on the dipoles of the film's faces, which the potential and the assumed amount of hydrogen set, and the standard errors leave that out. The potential feels no long-range field, and nothing keeps a film unpolarised. So a stack's barriers are for the film's middle, between faces whose own can differ by 2 eV. An insulator that is grown on a sheet may meet it quite differently, and its screening of the sheet's gap isn't included.", "A stack has a gap if r²SCAN gives it over 0.3 eV at its one k-point. The others are averaged in, and the mean is unsound if they are the majority.", "By our own rule, a cell is partly crystallised if its cations' strongest Bragg peak is over half a perfect crystal's. Glassy ones have 0.15 to 0.4 of it, and some lie between.", "The hybrid's gaps of these glasses can miss those of real films by about 2 eV either way. Silica's is 9.9 eV against a measured 8.9 (Afanas'ev and Stesmans, 2000).", "The quick quench leaves defects in some films, such as molecules of water, or silicon with under four anions."], "this_stack": {"electron_barrier_ev": 2.579, "hole_barrier_ev": 1.764, "r2scan_gap_at_one_k_point_ev": 1.076}, "mean_of_all_stacks": {"electron_barrier_ev": 2.677, "hole_barrier_ev": 1.661, "percent_with_a_gap": 100.0}, "partly_crystallised": false, "strongest_bragg_peak_of_the_cations": 0.197, "closest_pair_across_without_hydrogen": {"atoms": "S–O", "angstrom": 3.01}, "hydrogens_on_no_anion": 0, "oxygens_with_two_or_more_hydrogens": 0, "quench_ps": 14.7, "structure_from_learned_potential": {"lattice_angstrom": [[11.0, 0.0, 0.0], [-5.5, 9.526, 0.0], [0.0, 0.0, 27.096]], "sites_fractional": [["Mo", 0.1661, 0.6578, 0.0612], ["S", 0.8341, 0.3251, 0.0048], ["S", 0.833, 0.3241, 0.1192], ["Mo", 0.332, 0.9907, 0.0613], ["S", 0.9983, 0.6579, 0.0046], ["S", 0.0004, 0.6585, 0.1192], ["Mo", 0.1656, 0.1573, 0.0618], ["S", 0.8322, 0.8238, 0.0048], ["S", 0.8324, 0.8256, 0.1196], ["Mo", 0.3328, 0.4915, 0.0615], ["S", 0.9994, 0.1573, 0.0043], ["S", 0.9991, 0.1574, 0.1192], ["Mo", 0.4994, 0.8241, 0.0607], ["S", 0.1667, 0.4913, 0.0041], ["S", 0.1669, 0.4923, 0.119], ["Mo", 0.4986, 0.3245, 0.0621], ["S", 0.1639, 0.9892, 0.005], ["S", 0.1665, 0.9917, 0.1192], ["Mo", 0.6654, 0.6584, 0.0624], ["S", 0.3326, 0.3243, 0.0043], ["S", 0.3317, 0.3248, 0.1191], ["Mo", 0.8327, 0.9908, 0.0616], ["S", 0.4999, 0.657, 0.004], ["S", 0.4981, 0.6586, 0.119], ["Mo", 0.6657, 0.1576, 0.0615], ["S", 0.3324, 0.8244, 0.0036], ["S", 0.333, 0.8245, 0.1175], ["Mo", 0.8327, 0.4914, 0.0623], ["S", 0.4993, 0.1589, 0.0041], ["S", 0.4981, 0.1569, 0.1189], ["Mo", 0.9987, 0.8244, 0.0624], ["S", 0.6659, 0.4925, 0.0054], ["S", 0.6653, 0.4914, 0.1198], ["Mo", 0.0005, 0.3246, 0.0618], ["S", 0.667, 0.9918, 0.0039], ["S", 0.6657, 0.9911, 0.1184], ["B", 0.2144, 0.7248, 0.625], ["B", 0.298, 0.4803, 0.6918], ["O", 0.5438, 0.7248, 0.247], ["O", 0.9244, 0.203, 0.5508], ["B", 0.3445, 0.8557, 0.2501], ["B", 0.6755, 0.4502, 0.882], ["B", 0.1102, 0.3601, 0.846], ["O", 0.2198, 0.3451, 0.7045], ["B", 0.9447, 0.7841, 0.5746], ["O", 0.8877, 0.6245, 0.5], ["B", 0.6288, 0.9737, 0.4718], ["B", 0.6269, 0.4906, 0.8065], ["O", 0.3098, 0.9932, 0.5348], ["N", 0.8304, 0.8786, 0.4596], ["N", 0.3503, 0.9479, 0.3837], ["O", 0.2029, 0.0994, 0.63], ["O", 0.913, 0.2799, 0.3937], ["O", 0.6557, 0.2519, 0.2253], ["B", 0.4206, 0.7683, 0.8327], ["N", 0.7371, 0.5103, 0.8326], ["N", 0.2202, 0.6584, 0.5803], ["O", 0.918, 0.1202, 0.7179], ["B", 0.7772, 0.3395, 0.6849], ["Hf", 0.89, 0.2615, 0.7588], ["O", 0.4519, 0.1775, 0.8237], ["Hf", 0.0589, 0.6024, 0.5285], ["O", 0.7091, 0.9169, 0.6899], ["O", 0.1208, 0.6362, 0.66], ["B", 0.882, 0.7544, 0.286], ["O", 0.0895, 0.3998, 0.3337], ["N", 0.142, 0.6693, 0.7488], ["O", 0.9423, 0.6568, 0.7012], ["O", 0.7037, 0.999, 0.5683], ["B", 0.5317, 0.5479, 0.5107], ["O", 0.2879, 0.8656, 0.6334], ["Hf", 0.985, 0.8189, 0.4613], ["N", 0.4338, 0.2992, 0.2474], ["B", 0.8167, 0.9436, 0.2742], ["O", 0.4713, 0.9108, 0.833], ["O", 0.4547, 0.2077, 0.3992], ["B", 0.4698, 0.311, 0.5415], ["B", 0.6869, 0.5346, 0.3224], ["B", 0.5922, 0.2762, 0.6229], ["B", 0.0685, 0.6548, 0.7029], ["O", 0.9424, 0.0851, 0.6226], ["N", 0.2235, 0.8429, 0.2242], ["N", 0.784, 0.7985, 0.2671], ["O", 0.6372, 0.6511, 0.4831], ["O", 0.0578, 0.3554, 0.798], ["O", 0.0178, 0.1284, 0.4638], ["O", 0.4123, 0.5457, 0.5244], ["B", 0.6445, 0.693, 0.2602], ["Hf", 0.8115, 0.5984, 0.6456], ["O", 0.1231, 0.3123, 0.6049], ["O", 0.1839, 0.3754, 0.4319], ["O", 0.2205, 0.3375, 0.8515], ["B", 0.9506, 0.3204, 0.3455], ["O", 0.5615, 0.4493, 0.5292], ["Hf", 0.992, 0.3091, 0.4596], ["O", 0.9086, 0.3879, 0.7024], ["N", 0.2365, 0.0443, 0.2711], ["O", 0.7214, 0.0461, 0.7649], ["O", 0.8506, 0.2783, 0.3101], ["O", 0.3375, 0.8365, 0.3013], ["O", 0.9168, 0.4494, 0.4696], ["B", 0.545, 0.1322, 0.7022], ["B", 0.5254, 0.6055, 0.6408], ["N", 0.1897, 0.187, 0.3654], ["B", 0.3997, 0.9411, 0.3347], ["B", 0.4524, 0.1, 0.3732], ["N", 0.8949, 0.63, 0.4154], ["Hf", 0.1066, 0.1505, 0.6795], ["O", 0.5595, 0.7165, 0.611], ["O", 0.9576, 0.6673, 0.588], ["O", 0.5382, 0.4083, 0.8944], ["O", 0.452, 0.7045, 0.8696], ["N", 0.8293, 0.6499, 0.3256], ["B", 0.5044, 0.3524, 0.3849], ["O", 0.0069, 0.8709, 0.5378], ["O", 0.4189, 0.3966, 0.4084], ["B", 0.8837, 0.5516, 0.4567], ["N", 0.1165, 0.0272, 0.7323], ["B", 0.1534, 0.8995, 0.2529], ["B", 0.2771, 0.0802, 0.5071], ["B", 0.0923, 0.7081, 0.7931], ["B", 0.797, 0.0914, 0.5358], ["N", 0.199, 0.0113, 0.4616], ["N", 0.4759, 0.9015, 0.2274], ["O", 0.8513, 0.7921, 0.609], ["O", 0.3047, 0.5911, 0.7161], ["B", 0.1108, 0.9325, 0.7612], ["B", 0.4632, 0.4242, 0.2715], ["B", 0.8801, 0.0226, 0.4667], ["O", 0.5899, 0.8348, 0.4654], ["N", 0.782, 0.076, 0.4821], ["Hf", 0.2422, 0.2199, 0.4405], ["O", 0.5034, 0.4513, 0.791], ["N", 0.237, 0.1089, 0.8929], ["N", 0.7121, 0.978, 0.2598], ["Hf", 0.0833, 0.0076, 0.3265], ["O", 0.337, 0.682, 0.796], ["B", 0.2613, 0.646, 0.7535], ["Hf", 0.3252, 0.9169, 0.4567], ["O", 0.6244, 0.5811, 0.661], ["Hf", 0.5592, 0.0908, 0.8003], ["O", 0.378, 0.5136, 0.6465], ["Hf", 0.2523, 0.3886, 0.3558], ["O", 0.1604, 0.7362, 0.4755], ["O", 0.7654, 0.427, 0.9101], ["N", 0.6141, 0.5442, 0.269], ["O", 0.0361, 0.3833, 0.882], ["O", 0.0007, 0.8487, 0.3782], ["B", 0.3363, 0.1717, 0.2579], ["O", 0.515, 0.1466, 0.6544], ["O", 0.5306, 0.0102, 0.4733], ["O", 0.0404, 0.6262, 0.8327], ["N", 0.5041, 0.2525, 0.583], ["N", 0.3423, 0.2286, 0.5122], ["N", 0.0208, 0.831, 0.2734], ["Hf", 0.3351, 0.05, 0.6062], ["B", 0.5812, 0.8658, 0.2444], ["N", 0.728, 0.3797, 0.6424], ["O", 0.6792, 0.2342, 0.7174], ["B", 0.7769, 0.0153, 0.7246], ["N", 0.6077, 0.4255, 0.3518], ["Hf", 0.7407, 0.8944, 0.6197], ["B", 0.9978, 0.2022, 0.5925], ["O", 0.1127, 0.4512, 0.5185], ["O", 0.7698, 0.266, 0.8164], ["O", 0.9358, 0.036, 0.2985], ["O", 0.0997, 0.8401, 0.794], ["Hf", 0.8983, 0.4397, 0.8582], ["Hf", 0.678, 0.1478, 0.2784], ["O", 0.463, 0.0364, 0.7345], ["Hf", 0.384, 0.3052, 0.8479], ["B", 0.6827, 0.7851, 0.4687], ["O", 0.3754, 0.4523, 0.2975], ["B", 0.907, 0.6994, 0.3712], ["Hf", 0.2603, 0.5022, 0.571], ["N", 0.518, 0.086, 0.3288], ["H", 0.4825, 0.9307, 0.1917], ["H", 0.6656, 0.519, 0.2431], ["H", 0.1629, 0.7524, 0.2059], ["H", 0.5788, 0.2732, 0.2271], ["H", 0.1818, 0.0235, 0.8708], ["H", 0.2896, 0.0809, 0.9172], ["H", 0.5068, 0.7674, 0.8956], ["H", 0.1659, 0.121, 0.9133]]}, "structure_after_r2scan": {"lattice_angstrom": [[11.0, 0.0, 0.0], [-5.5, 9.526, 0.0], [0.0, 0.0, 27.096]], "sites_fractional": [["Mo", 0.1424, 0.5984, 0.0648], ["S", 0.8091, 0.2657, 0.0075], ["S", 0.8095, 0.2642, 0.1228], ["Mo", 0.3086, 0.9317, 0.0647], ["S", 0.9748, 0.5974, 0.0076], ["S", 0.9763, 0.5991, 0.1229], ["Mo", 0.1422, 0.0987, 0.0643], ["S", 0.8086, 0.7642, 0.0073], ["S", 0.8098, 0.7663, 0.1228], ["Mo", 0.309, 0.4324, 0.065], ["S", 0.9758, 0.0991, 0.0067], ["S", 0.976, 0.0984, 0.1223], ["Mo", 0.4756, 0.7649, 0.0646], ["S", 0.1427, 0.4322, 0.0073], ["S", 0.1421, 0.4318, 0.1226], ["Mo", 0.4754, 0.2658, 0.0655], ["S", 0.1416, 0.9308, 0.007], ["S", 0.1422, 0.9328, 0.1221], ["Mo", 0.6422, 0.5989, 0.0655], ["S", 0.3102, 0.2667, 0.0073], ["S", 0.3074, 0.2649, 0.1226], ["Mo", 0.8098, 0.932, 0.0645], ["S", 0.4761, 0.5983, 0.0072], ["S", 0.475, 0.5987, 0.1229], ["Mo", 0.6426, 0.0989, 0.0649], ["S", 0.3088, 0.7649, 0.007], ["S", 0.3092, 0.765, 0.1221], ["Mo", 0.8088, 0.4314, 0.0656], ["S", 0.4757, 0.0999, 0.0073], ["S", 0.4746, 0.0981, 0.1224], ["Mo", 0.9754, 0.765, 0.0649], ["S", 0.6423, 0.4323, 0.0088], ["S", 0.6421, 0.4325, 0.1234], ["Mo", 0.9758, 0.2652, 0.0647], ["S", 0.6424, 0.9321, 0.007], ["S", 0.6433, 0.9314, 0.122], ["B", 0.2177, 0.7353, 0.6233], ["B", 0.3039, 0.4946, 0.6915], ["O", 0.5475, 0.7482, 0.2441], ["O", 0.9265, 0.2193, 0.553], ["B", 0.3493, 0.8737, 0.2513], ["B", 0.682, 0.4486, 0.8856], ["B", 0.1209, 0.3678, 0.8474], ["O", 0.2251, 0.3592, 0.7046], ["B", 0.9517, 0.7926, 0.5731], ["O", 0.895, 0.6383, 0.4976], ["B", 0.6385, 0.9897, 0.4708], ["B", 0.638, 0.51, 0.8122], ["O", 0.3228, 0.0112, 0.532], ["N", 0.8415, 0.8955, 0.4617], ["N", 0.3595, 0.9676, 0.3837], ["O", 0.2211, 0.1211, 0.6289], ["O", 0.9162, 0.2857, 0.3907], ["O", 0.6544, 0.2666, 0.2213], ["B", 0.4083, 0.7906, 0.8345], ["N", 0.7446, 0.5201, 0.8381], ["N", 0.222, 0.667, 0.5789], ["O", 0.9297, 0.1371, 0.7148], ["B", 0.7806, 0.3518, 0.6861], ["Hf", 0.9091, 0.2775, 0.7584], ["O", 0.4651, 0.1959, 0.8171], ["Hf", 0.0628, 0.6136, 0.5259], ["O", 0.7199, 0.9307, 0.6885], ["O", 0.1253, 0.6478, 0.659], ["B", 0.8846, 0.7757, 0.284], ["O", 0.0911, 0.4167, 0.3314], ["N", 0.1455, 0.6815, 0.7477], ["O", 0.9467, 0.6702, 0.6999], ["O", 0.7087, 0.0112, 0.5679], ["B", 0.5407, 0.5656, 0.5116], ["O", 0.291, 0.8763, 0.6308], ["Hf", 0.996, 0.8353, 0.4595], ["N", 0.4348, 0.319, 0.2444], ["B", 0.8234, 0.9645, 0.271], ["O", 0.4827, 0.9347, 0.8316], ["O", 0.4577, 0.2271, 0.3971], ["B", 0.4797, 0.3269, 0.5406], ["B", 0.6887, 0.5571, 0.3204], ["B", 0.6022, 0.2858, 0.6211], ["B", 0.0729, 0.6669, 0.7016], ["O", 0.9513, 0.0917, 0.6204], ["N", 0.2257, 0.855, 0.225], ["N", 0.7888, 0.8191, 0.2625], ["O", 0.6462, 0.6677, 0.4837], ["O", 0.074, 0.3678, 0.7988], ["O", 0.0284, 0.1472, 0.4657], ["O", 0.4206, 0.5632, 0.5247], ["B", 0.6481, 0.7151, 0.2566], ["Hf", 0.8166, 0.6091, 0.6442], ["O", 0.1263, 0.3237, 0.6066], ["O", 0.1887, 0.3921, 0.4299], ["O", 0.2269, 0.3389, 0.854], ["B", 0.9523, 0.3342, 0.3428], ["O", 0.5703, 0.4677, 0.5313], ["Hf", 0.9967, 0.3227, 0.4559], ["O", 0.9118, 0.4017, 0.7042], ["N", 0.2442, 0.0622, 0.271], ["O", 0.737, 0.0637, 0.7633], ["O", 0.8502, 0.298, 0.3083], ["O", 0.343, 0.8495, 0.3021], ["O", 0.9273, 0.4664, 0.4659], ["B", 0.5502, 0.1374, 0.6994], ["B", 0.5306, 0.6171, 0.6403], ["N", 0.19, 0.2038, 0.3643], ["B", 0.4061, 0.958, 0.3344], ["B", 0.4585, 0.1191, 0.3717], ["N", 0.9025, 0.6467, 0.4127], ["Hf", 0.1177, 0.1669, 0.6763], ["O", 0.5658, 0.7286, 0.6106], ["O", 0.9604, 0.6732, 0.5867], ["O", 0.5426, 0.4012, 0.8971], ["O", 0.3936, 0.7231, 0.8782], ["N", 0.8286, 0.6755, 0.325], ["B", 0.5084, 0.3718, 0.3815], ["O", 0.0217, 0.8813, 0.5377], ["O", 0.4218, 0.4159, 0.405], ["B", 0.8909, 0.5673, 0.4536], ["N", 0.1204, 0.0385, 0.7294], ["B", 0.1578, 0.9161, 0.2533], ["B", 0.2873, 0.0989, 0.505], ["B", 0.0933, 0.7187, 0.7915], ["B", 0.8028, 0.1069, 0.536], ["N", 0.2079, 0.0292, 0.4604], ["N", 0.4821, 0.9286, 0.2285], ["O", 0.8549, 0.8005, 0.6063], ["O", 0.3107, 0.6051, 0.7162], ["B", 0.1096, 0.9411, 0.7582], ["B", 0.4657, 0.4442, 0.2689], ["B", 0.8914, 0.0399, 0.4682], ["O", 0.6, 0.8512, 0.4627], ["N", 0.7902, 0.0913, 0.4826], ["Hf", 0.2515, 0.2371, 0.4376], ["O", 0.5146, 0.4753, 0.7979], ["N", 0.2563, 0.1049, 0.8932], ["N", 0.7196, 0.0015, 0.2573], ["Hf", 0.0883, 0.0258, 0.3253], ["O", 0.3476, 0.7075, 0.7941], ["B", 0.2675, 0.6627, 0.7525], ["Hf", 0.3343, 0.9327, 0.4564], ["O", 0.6292, 0.5911, 0.6603], ["Hf", 0.5747, 0.1096, 0.7957], ["O", 0.3838, 0.5267, 0.6468], ["Hf", 0.2549, 0.4067, 0.354], ["O", 0.1701, 0.7511, 0.4741], ["O", 0.7719, 0.4219, 0.9123], ["N", 0.6165, 0.566, 0.2666], ["O", 0.0458, 0.3923, 0.8824], ["O", 0.0072, 0.8678, 0.3778], ["B", 0.3394, 0.1908, 0.2566], ["O", 0.5268, 0.1508, 0.6508], ["O", 0.5407, 0.027, 0.4727], ["O", 0.0454, 0.6369, 0.8315], ["N", 0.5159, 0.2641, 0.5811], ["N", 0.353, 0.2473, 0.5112], ["N", 0.0242, 0.8471, 0.2726], ["Hf", 0.3445, 0.0619, 0.6031], ["B", 0.5878, 0.8904, 0.2427], ["N", 0.7349, 0.3902, 0.6424], ["O", 0.6787, 0.2455, 0.7178], ["B", 0.7892, 0.0319, 0.722], ["N", 0.6114, 0.444, 0.3487], ["Hf", 0.7469, 0.9051, 0.6179], ["B", 0.0021, 0.2133, 0.5927], ["O", 0.1172, 0.4613, 0.5171], ["O", 0.7863, 0.2835, 0.8146], ["O", 0.9427, 0.055, 0.296], ["O", 0.0945, 0.8479, 0.7919], ["Hf", 0.9087, 0.4505, 0.8594], ["Hf", 0.6793, 0.1661, 0.2759], ["O", 0.4697, 0.039, 0.7315], ["Hf", 0.392, 0.3092, 0.8488], ["B", 0.6929, 0.802, 0.4687], ["O", 0.3772, 0.4697, 0.2955], ["B", 0.9104, 0.7192, 0.3696], ["Hf", 0.2613, 0.5108, 0.5688], ["N", 0.5219, 0.103, 0.3271], ["H", 0.4872, 0.9635, 0.1936], ["H", 0.67, 0.5417, 0.2412], ["H", 0.1593, 0.7542, 0.2149], ["H", 0.5789, 0.2901, 0.2239], ["H", 0.2011, 0.0198, 0.8711], ["H", 0.3161, 0.081, 0.9156], ["H", 0.4391, 0.7855, 0.9056], ["H", 0.1857, 0.1113, 0.9159]]}, "definitions": "The barrier for holes is the channel's valence edge less the insulator's, and that for electrons is the insulator's conduction edge less the channel's. By our own rule, the glass's valence edge passes over one filled level for every 20 anions, which in oxides usually puts it 0.2 to 0.7 eV under the highest, and with nitrogen can put it further. Its conduction edge passes over up to as many empty levels that are spread over fewer than ten atoms.", "run_times": ["r²SCAN and HSE06 on the channel in our DFT code, 2 runs (3 to 12 atoms): 8 to 30 s each on 16 vCPUs (AMD EPYC, Intel Xeon).", "melt, quench and vibrations of the glass with PET-MAD, 6 runs (122 atoms): 2,668 to 2,915 s each on 4 vCPUs (AMD EPYC).", "r²SCAN relaxation of the glass in our DFT code, 6 runs (122 atoms): 206 to 900 s each on 16 vCPUs (AMD EPYC).", "levels of the glass in our DFT code, once with HSE06 and twice with dielectric-dependent PBE0, 6 runs (122 atoms): 377 to 585 s each on 16 vCPUs (AMD EPYC, Intel Xeon).", "melt and quench of the film with PET-MAD, 16 runs (148 atoms): 1,436 to 3,678 s each on 4 vCPUs (AMD EPYC, Intel Xeon).", "relaxation of the sheet on the film with PET-MAD and D3, 16 runs (184 atoms): 449 to 815 s each on 4 vCPUs (AMD EPYC).", "r²SCAN+rVV10 relaxation of the stack in our DFT code, 16 runs (184 atoms): 86 to 371 s each on 16 vCPUs (AMD EPYC, Intel Xeon)."]}